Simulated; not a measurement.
{"material": "amorphous Al₀.₈Y₀.₂O₁.₅ on GaAs", "family": "amorphous insulators on silicon, germanium and other cubic channels", "design": {"channel": "GaAs", "host": "Al", "guest": "Y", "share": 0.2, "nitrogen": 0}, "what": "one periodic stack of amorphous Al₀.₈Y₀.₂O₁.₅ and GaAs(001), with two interfaces", "formula": "Al48Ga48Y12As40O102", "method": "A stack is periodic, with two abrupt interfaces on GaAs(001), and has no native oxide, interlayer, hydrogen or fixed charge. Both of the channel's faces end in Ga. The insulator has just enough extra anions to take the electrons of the faces' cut bonds. The insulator was melted and quenched between the faces by the learned potential PET-MAD, with every mass set to 25 u, under restraints that keep the channel whole, its back bonds free of anions, the anions apart and the film unpolarised. Then r²SCAN relaxed it for up to about eight steps at one k-point, with the channel's inner planes held, and lined up the two sides by the potentials at their atoms. The insulator's edges are medians over 6 cells of the glass alone, which PET-MAD quenched and r²SCAN relaxed. They are from PBE0 with 1/ε∞ of exact exchange, in one snapshot of PET-MAD's zero-point and 300 K vibrations. The channel's edges are HSE06's at r²SCAN's lattice, with the valence edge raised as spin–orbit coupling raises r²SCAN's. The code is our DFT code, but for the channel's lattice and spin–orbit shift and the glass's ε∞, which are VASP's.", "check_against_measurements": {"summary": "This method failed its check, against internal photoemission from one group on 12 channels and photoemission from seven groups on silicon. Between channels, a change in the insulator's conduction edge over the channel's valence edge was 0.68 eV off (root mean square), where 0.5 was allowed and predicting no change gives 0.70. A change of insulator was 0.69 eV off for electrons, against 0.64, and 0.87 for holes, against 0.92. Without silica, both were about twice as far off as predicting no change. Against internal photoemission, the conduction edges of insulators other than silica lay 0.5 eV too low on silicon, on average, and 0.5 eV too high on germanium. Barriers for holes were 0.7 eV too high on average, and Al₂O₃'s and HfO₂'s on silicon 0.9 to 2.3 eV too high. Nine of the alloy channels weren't compared, SiGe among them. The channel's gap, which the barrier for electrons subtracts, is unchecked, as are the density, the permittivity and the bonds.", "properties": {}}, "caveats": ["The potential feels no long-range field, and it sets where the ions near the interface end up, and so the interface's dipole. Melting eight pairs again in r²SCAN moved their mean barriers by up to 0.7 eV, and the standard errors leave that out.", "A stack has a gap if r²SCAN gives it over 0.3 eV at its one k-point. The others are averaged in, and the mean is unsound if they are the majority.", "By our own rule, a cell is partly crystallised if its cations' strongest Bragg peak is over half a perfect crystal's. Glassy ones have 0.15 to 0.4 of it, and some lie between.", "The hybrid's gaps of these glasses can miss those of real films by about 2 eV either way. Silica's is 9.9 eV against a measured 8.9 (Afanas'ev and Stesmans, 2000)."], "against_photoemission": "This very pair wasn't compared. In the check's Al₂O₃ on GaAs, the insulator's conduction edge over the channel's valence edge is 0.12 eV below one group's measured value, and the barrier for holes is 1.19 eV above what follows from that group's gap of the insulator. This design may miss by another amount.", "this_stack": {"electron_barrier_ev": 1.603, "hole_barrier_ev": 4.058, "r2scan_gap_at_one_k_point_ev": 1.478}, "mean_of_all_stacks": {"electron_barrier_ev": 2.102, "hole_barrier_ev": 3.559, "percent_with_a_gap": 100.0}, "partly_crystallised": false, "strongest_bragg_peak_of_the_cations": 0.172, "mean_atom_of_the_channel_faces": {"bonds_to_insulator_anions": 2.062, "bonds_to_insulator_cations": 0.188, "bonds_along_the_face": 0.0, "share_with_under_four_bonds": 0.0}, "largest_force_left_ev_angstrom": 0.095, "quench_ps": 14.1, "structure_from_learned_potential": {"lattice_angstrom": [[11.336, 0.0, 0.0], [0.0, 11.336, 0.0], [0.0, 0.0, 32.07]], "sites_fractional": [["Ga", 0.0033, 0.9724, 0.4513], ["Ga", 0.2689, 0.2956, 0.4468], ["Ga", 0.9998, 0.5101, 0.4323], ["Ga", 0.313, 0.7685, 0.4487], ["Ga", 0.4924, 0.008, 0.4428], ["Ga", 0.8138, 0.2806, 0.4439], ["Ga", 0.4976, 0.4846, 0.4437], ["Ga", 0.7651, 0.8033, 0.4507], ["As", 0.1321, 0.3815, 0.3953], ["As", 0.3747, 0.1446, 0.402], ["As", 0.1432, 0.8669, 0.4065], ["As", 0.3952, 0.6304, 0.3974], ["As", 0.6419, 0.3727, 0.4035], ["As", 0.9032, 0.1264, 0.4007], ["As", 0.6322, 0.8946, 0.3989], ["As", 0.8604, 0.6437, 0.4006], ["Ga", 0.0087, 0.2535, 0.3528], ["Ga", 0.2507, 0.0048, 0.3578], ["Ga", 0.0035, 0.7522, 0.357], ["Ga", 0.2581, 0.5102, 0.3538], ["Ga", 0.5075, 0.253, 0.3554], ["Ga", 0.7607, 0.0124, 0.355], ["Ga", 0.5115, 0.7602, 0.3538], ["Ga", 0.7494, 0.5075, 0.3555], ["As", 0.125, 0.125, 0.3093], ["As", 0.375, 0.375, 0.3093], ["As", 0.125, 0.625, 0.3093], ["As", 0.375, 0.875, 0.3093], ["As", 0.625, 0.125, 0.3093], ["As", 0.875, 0.375, 0.3093], ["As", 0.625, 0.625, 0.3093], ["As", 0.875, 0.875, 0.3093], ["Ga", 0.0, 0.0, 0.2651], ["Ga", 0.25, 0.25, 0.2651], ["Ga", 0.0, 0.5, 0.2651], ["Ga", 0.25, 0.75, 0.2651], ["Ga", 0.5, 0.0, 0.2651], ["Ga", 0.75, 0.25, 0.2651], ["Ga", 0.5, 0.5, 0.2651], ["Ga", 0.75, 0.75, 0.2651], ["As", 0.125, 0.375, 0.2209], ["As", 0.375, 0.125, 0.2209], ["As", 0.125, 0.875, 0.2209], ["As", 0.375, 0.625, 0.2209], ["As", 0.625, 0.375, 0.2209], ["As", 0.875, 0.125, 0.2209], ["As", 0.625, 0.875, 0.2209], ["As", 0.875, 0.625, 0.2209], ["Ga", 0.0, 0.25, 0.1767], ["Ga", 0.25, 0.0, 0.1767], ["Ga", 0.0, 0.75, 0.1767], ["Ga", 0.25, 0.5, 0.1767], ["Ga", 0.5, 0.25, 0.1767], ["Ga", 0.75, 0.0, 0.1767], ["Ga", 0.5, 0.75, 0.1767], ["Ga", 0.75, 0.5, 0.1767], ["As", 0.125, 0.125, 0.1326], ["As", 0.375, 0.375, 0.1326], ["As", 0.125, 0.625, 0.1326], ["As", 0.375, 0.875, 0.1326], ["As", 0.625, 0.125, 0.1326], ["As", 0.875, 0.375, 0.1326], ["As", 0.625, 0.625, 0.1326], ["As", 0.875, 0.875, 0.1326], ["Ga", 0.0017, 0.0025, 0.0872], ["Ga", 0.2417, 0.2572, 0.0904], ["Ga", 0.0012, 0.4996, 0.0909], ["Ga", 0.2488, 0.751, 0.089], ["Ga", 0.4992, 0.0032, 0.0893], ["Ga", 0.747, 0.2497, 0.0852], ["Ga", 0.5009, 0.5048, 0.0863], ["Ga", 0.7501, 0.7464, 0.0903], ["As", 0.1173, 0.3777, 0.045], ["As", 0.3721, 0.1396, 0.0481], ["As", 0.1336, 0.8794, 0.0417], ["As", 0.3792, 0.6461, 0.0425], ["As", 0.6292, 0.388, 0.0403], ["As", 0.8776, 0.1209, 0.0413], ["As", 0.6261, 0.8728, 0.0473], ["As", 0.8799, 0.6246, 0.0491], ["Ga", 0.9737, 0.2762, 0.9988], ["Ga", 0.277, 0.003, 0.0019], ["Ga", 0.9851, 0.762, 0.0052], ["Ga", 0.2557, 0.5034, 0.0088], ["Ga", 0.4759, 0.2807, 0.0035], ["Ga", 0.7696, 0.9663, 0.0026], ["Ga", 0.4889, 0.7979, 0.9963], ["Ga", 0.7822, 0.5008, 0.9971], ["O", 0.3651, 0.8712, 0.5612], ["O", 0.5937, 0.4926, 0.8508], ["O", 0.2943, 0.2371, 0.6514], ["O", 0.6605, 0.8697, 0.7587], ["O", 0.1115, 0.7717, 0.536], ["O", 0.8335, 0.7757, 0.8896], ["Y", 0.443, 0.1854, 0.6916], ["O", 0.0387, 0.2088, 0.5537], ["O", 0.6135, 0.693, 0.8073], ["O", 0.6301, 0.4132, 0.5857], ["O", 0.2376, 0.2269, 0.4949], ["Al", 0.4282, 0.4461, 0.7621], ["Al", 0.0356, 0.8459, 0.5772], ["O", 0.3728, 0.4673, 0.812], ["O", 0.5376, 0.3075, 0.5075], ["Al", 0.6542, 0.5438, 0.8041], ["Al", 0.8722, 0.566, 0.7421], ["Al", 0.5604, 0.11, 0.5985], ["Al", 0.5189, 0.0852, 0.8428], ["Al", 0.0398, 0.3415, 0.5832], ["Y", 0.5376, 0.8777, 0.5271], ["O", 0.5217, 0.0386, 0.7253], ["Al", 0.2983, 0.9734, 0.5948], ["Al", 0.518, 0.0551, 0.948], ["O", 0.2581, 0.6627, 0.5933], ["Al", 0.0978, 0.5166, 0.7186], ["O", 0.4129, 0.8854, 0.4697], ["Al", 0.1584, 0.1645, 0.925], ["O", 0.2061, 0.3418, 0.5895], ["Al", 0.3808, 0.7639, 0.9095], ["Al", 0.3073, 0.2246, 0.5965], ["O", 0.572, 0.0424, 0.8948], ["Y", 0.9329, 0.2436, 0.8881], ["O", 0.3952, 0.6804, 0.8655], ["O", 0.4928, 0.7447, 0.9448], ["O", 0.9686, 0.4191, 0.8768], ["O", 0.3729, 0.7088, 0.6696], ["Al", 0.1542, 0.0138, 0.7074], ["O", 0.1829, 0.2629, 0.7949], ["O", 0.2331, 0.7653, 0.9373], ["Al", 0.9612, 0.1676, 0.6475], ["O", 0.4844, 0.9174, 0.8204], ["O", 0.3539, 0.091, 0.8351], ["O", 0.062, 0.8814, 0.8869], ["O", 0.7398, 0.2317, 0.9014], ["O", 0.0604, 0.4945, 0.6015], ["O", 0.6071, 0.6614, 0.5711], ["Al", 0.105, 0.7845, 0.8429], ["Y", 0.4574, 0.8886, 0.682], ["O", 0.411, 0.0238, 0.6309], ["O", 0.2497, 0.1259, 0.725], ["O", 0.6743, 0.1879, 0.5645], ["O", 0.5671, 0.0511, 0.4945], ["Al", 0.3365, 0.937, 0.8361], ["Y", 0.7668, 0.9493, 0.6232], ["O", 0.6381, 0.8271, 0.6704], ["O", 0.3113, 0.6911, 0.5021], ["O", 0.7858, 0.3419, 0.6413], ["O", 0.8233, 0.7141, 0.737], ["Al", 0.4074, 0.5566, 0.6646], ["O", 0.4252, 0.9581, 0.9782], ["O", 0.1916, 0.5214, 0.5307], ["O", 0.9866, 0.7322, 0.8149], ["O", 0.8541, 0.8386, 0.9786], ["O", 0.0821, 0.62, 0.4605], ["O", 0.7513, 0.602, 0.9551], ["O", 0.1668, 0.3777, 0.7089], ["O", 0.8596, 0.9449, 0.8299], ["O", 0.4208, 0.7823, 0.7494], ["Al", 0.5047, 0.3633, 0.5559], ["O", 0.0375, 0.2212, 0.9506], ["Al", 0.2656, 0.7568, 0.5498], ["Al", 0.3063, 0.4079, 0.9345], ["O", 0.8827, 0.3693, 0.5627], ["Y", 0.9979, 0.5372, 0.8304], ["Al", 0.7238, 0.2273, 0.6725], ["O", 0.0582, 0.0353, 0.5025], ["O", 0.0007, 0.7315, 0.6132], ["O", 0.6696, 0.0375, 0.9643], ["O", 0.1985, 0.8899, 0.8189], ["O", 0.8607, 0.178, 0.6915], ["O", 0.9483, 0.5886, 0.5366], ["Al", 0.8583, 0.4713, 0.6607], ["Y", 0.891, 0.0884, 0.5372], ["O", 0.5073, 0.2425, 0.8518], ["O", 0.0403, 0.0559, 0.6723], ["O", 0.3315, 0.9064, 0.8903], ["O", 0.5833, 0.4773, 0.7597], ["Al", 0.1342, 0.6453, 0.9261], ["O", 0.3491, 0.4314, 0.4641], ["O", 0.8591, 0.1309, 0.6085], ["O", 0.8078, 0.5559, 0.7973], ["Al", 0.233, 0.27, 0.7433], ["O", 0.0004, 0.6821, 0.9527], ["Y", 0.0985, 0.0914, 0.8087], ["Al", 0.6253, 0.4532, 0.7059], ["Al", 0.7535, 0.311, 0.5868], ["O", 0.1987, 0.0294, 0.9505], ["O", 0.6676, 0.759, 0.4954], ["O", 0.0095, 0.5101, 0.7628], ["Al", 0.7428, 0.822, 0.7101], ["O", 0.1791, 0.6487, 0.7169], ["Al", 0.9058, 0.911, 0.8816], ["Al", 0.6499, 0.5568, 0.6073], ["O", 0.2611, 0.2741, 0.9145], ["O", 0.7278, 0.5068, 0.5115], ["O", 0.916, 0.3999, 0.4691], ["O", 0.8694, 0.9079, 0.4747], ["O", 0.3859, 0.3077, 0.7442], ["Al", 0.7192, 0.0841, 0.914], ["O", 0.6116, 0.9698, 0.5819], ["O", 0.631, 0.1242, 0.648], ["O", 0.7952, 0.0607, 0.7541], ["Al", 0.442, 0.5412, 0.8547], ["Y", 0.5896, 0.3438, 0.8971], ["Al", 0.6424, 0.0269, 0.7578], ["Al", 0.1897, 0.353, 0.6521], ["Al", 0.8115, 0.0801, 0.8084], ["Al", 0.5311, 0.8068, 0.7859], ["O", 0.7745, 0.4858, 0.7081], ["Al", 0.9134, 0.0411, 0.7154], ["O", 0.3893, 0.4675, 0.5597], ["O", 0.8395, 0.9257, 0.6886], ["O", 0.5642, 0.5299, 0.659], ["O", 0.8093, 0.5667, 0.6195], ["O", 0.2076, 0.523, 0.9503], ["O", 0.1278, 0.6486, 0.8713], ["O", 0.4597, 0.2337, 0.5877], ["O", 0.1107, 0.1328, 0.8751], ["Al", 0.1928, 0.9067, 0.9162], ["Y", 0.1726, 0.7423, 0.6497], ["O", 0.3655, 0.3937, 0.9853], ["Al", 0.0875, 0.6275, 0.5128], ["O", 0.8608, 0.0331, 0.9089], ["O", 0.2396, 0.8907, 0.6923], ["Y", 0.3188, 0.2817, 0.8453], ["O", 0.9038, 0.9227, 0.5741], ["O", 0.9217, 0.1757, 0.8222], ["Al", 0.3261, 0.6884, 0.7237], ["Al", 0.6293, 0.1882, 0.5089], ["O", 0.4062, 0.4414, 0.8957], ["Al", 0.1532, 0.1411, 0.5252], ["O", 0.7764, 0.1994, 0.4922], ["O", 0.9769, 0.5393, 0.6854], ["O", 0.0398, 0.2973, 0.639], ["O", 0.6498, 0.0837, 0.8103], ["Y", 0.8035, 0.7694, 0.8059], ["Al", 0.9489, 0.5994, 0.5923], ["Al", 0.6325, 0.6196, 0.5177], ["O", 0.0392, 0.0136, 0.7484], ["O", 0.6094, 0.3006, 0.7002], ["O", 0.5024, 0.5653, 0.4944], ["O", 0.503, 0.2109, 0.9522], ["Al", 0.8672, 0.4629, 0.5168], ["O", 0.8609, 0.3726, 0.9797], ["O", 0.2517, 0.1022, 0.5689], ["Al", 0.3447, 0.5301, 0.5083], ["Al", 0.2406, 0.504, 0.5845], ["Al", 0.8425, 0.7146, 0.9391], ["O", 0.3912, 0.543, 0.7214], ["O", 0.2843, 0.4842, 0.6433], ["O", 0.1648, 0.8973, 0.6048]]}, "structure_after_r2scan": {"lattice_angstrom": [[11.336, 0.0, 0.0], [0.0, 11.336, 0.0], [0.0, 0.0, 32.07]], "sites_fractional": [["Ga", 0.999, 0.9565, 0.4467], ["Ga", 0.2623, 0.2822, 0.4443], ["Ga", 0.994, 0.5006, 0.43], ["Ga", 0.3102, 0.7487, 0.4446], ["Ga", 0.4849, 0.9964, 0.4374], ["Ga", 0.8153, 0.2654, 0.4398], ["Ga", 0.5194, 0.4187, 0.4587], ["Ga", 0.7556, 0.7934, 0.4493], ["As", 0.1315, 0.3778, 0.3937], ["As", 0.3702, 0.1375, 0.3988], ["As", 0.1412, 0.8547, 0.4036], ["As", 0.4059, 0.61, 0.3984], ["As", 0.6437, 0.359, 0.4017], ["As", 0.9055, 0.1152, 0.3977], ["As", 0.628, 0.8852, 0.3964], ["As", 0.8565, 0.6386, 0.4001], ["Ga", 0.0072, 0.2511, 0.3519], ["Ga", 0.2465, 0.9985, 0.3564], ["Ga", 0.0004, 0.7477, 0.3561], ["Ga", 0.2611, 0.512, 0.3547], ["Ga", 0.5037, 0.2493, 0.3542], ["Ga", 0.7573, 0.0079, 0.3543], ["Ga", 0.5022, 0.7505, 0.3541], ["Ga", 0.746, 0.505, 0.3553], ["As", 0.125, 0.125, 0.3093], ["As", 0.375, 0.375, 0.3093], ["As", 0.125, 0.625, 0.3093], ["As", 0.375, 0.875, 0.3093], ["As", 0.625, 0.125, 0.3093], ["As", 0.875, 0.375, 0.3093], ["As", 0.625, 0.625, 0.3093], ["As", 0.875, 0.875, 0.3093], ["Ga", 0.0, 0.0, 0.2651], ["Ga", 0.25, 0.25, 0.2651], ["Ga", 0.0, 0.5, 0.2651], ["Ga", 0.25, 0.75, 0.2651], ["Ga", 0.5, 0.0, 0.2651], ["Ga", 0.75, 0.25, 0.2651], ["Ga", 0.5, 0.5, 0.2651], ["Ga", 0.75, 0.75, 0.2651], ["As", 0.125, 0.375, 0.2209], ["As", 0.375, 0.125, 0.2209], ["As", 0.125, 0.875, 0.2209], ["As", 0.375, 0.625, 0.2209], ["As", 0.625, 0.375, 0.2209], ["As", 0.875, 0.125, 0.2209], ["As", 0.625, 0.875, 0.2209], ["As", 0.875, 0.625, 0.2209], ["Ga", 0.0, 0.25, 0.1767], ["Ga", 0.25, 0.0, 0.1767], ["Ga", 0.0, 0.75, 0.1767], ["Ga", 0.25, 0.5, 0.1767], ["Ga", 0.5, 0.25, 0.1767], ["Ga", 0.75, 0.0, 0.1767], ["Ga", 0.5, 0.75, 0.1767], ["Ga", 0.75, 0.5, 0.1767], ["As", 0.125, 0.125, 0.1326], ["As", 0.375, 0.375, 0.1326], ["As", 0.125, 0.625, 0.1326], ["As", 0.375, 0.875, 0.1326], ["As", 0.625, 0.125, 0.1326], ["As", 0.875, 0.375, 0.1326], ["As", 0.625, 0.625, 0.1326], ["As", 0.875, 0.875, 0.1326], ["Ga", 0.0002, 0.0019, 0.0869], ["Ga", 0.2424, 0.2546, 0.0896], ["Ga", 0.0015, 0.4983, 0.0899], ["Ga", 0.2482, 0.7495, 0.0885], ["Ga", 0.5, 0.0002, 0.0884], ["Ga", 0.7462, 0.2485, 0.0854], ["Ga", 0.5012, 0.5025, 0.086], ["Ga", 0.7497, 0.7452, 0.0895], ["As", 0.1118, 0.3684, 0.0431], ["As", 0.3673, 0.1301, 0.046], ["As", 0.1265, 0.8719, 0.0403], ["As", 0.3741, 0.6376, 0.041], ["As", 0.6257, 0.3812, 0.0386], ["As", 0.8702, 0.1148, 0.0401], ["As", 0.619, 0.8632, 0.0447], ["As", 0.8733, 0.6169, 0.047], ["Ga", 0.9647, 0.2661, 0.9959], ["Ga", 0.2704, 0.9896, 0.0001], ["Ga", 0.9779, 0.753, 0.0028], ["Ga", 0.2526, 0.4915, 0.0072], ["Ga", 0.4711, 0.2701, 0.0021], ["Ga", 0.7629, 0.9574, 0.0008], ["Ga", 0.4804, 0.781, 0.9933], ["Ga", 0.7772, 0.4903, 0.9939], ["O", 0.3515, 0.8544, 0.5583], ["O", 0.5692, 0.4658, 0.8488], ["O", 0.2924, 0.2206, 0.6449], ["O", 0.6452, 0.8434, 0.7568], ["O", 0.1007, 0.7512, 0.534], ["O", 0.8209, 0.7605, 0.8862], ["Y", 0.4281, 0.1539, 0.6872], ["O", 0.0286, 0.1873, 0.5461], ["O", 0.6009, 0.6657, 0.8046], ["O", 0.6288, 0.3813, 0.5821], ["O", 0.2352, 0.198, 0.4898], ["Al", 0.416, 0.4102, 0.7597], ["Al", 0.0234, 0.8213, 0.5764], ["O", 0.3507, 0.4407, 0.8075], ["O", 0.5397, 0.2976, 0.5017], ["Al", 0.6356, 0.516, 0.8036], ["Al", 0.8464, 0.5407, 0.7454], ["Al", 0.5575, 0.0913, 0.5917], ["Al", 0.501, 0.063, 0.8406], ["Al", 0.0341, 0.3156, 0.5777], ["Y", 0.517, 0.8619, 0.5211], ["O", 0.5105, 0.0093, 0.7209], ["Al", 0.2836, 0.9504, 0.5941], ["Al", 0.5101, 0.0397, 0.947], ["O", 0.2497, 0.639, 0.5901], ["Al", 0.0816, 0.4839, 0.7148], ["O", 0.4035, 0.8741, 0.4631], ["Al", 0.1424, 0.1397, 0.9242], ["O", 0.1993, 0.3173, 0.5814], ["Al", 0.3678, 0.7388, 0.9066], ["Al", 0.2989, 0.203, 0.5906], ["O", 0.5587, 0.0266, 0.8926], ["Y", 0.9216, 0.2248, 0.8858], ["O", 0.3783, 0.6543, 0.8623], ["O", 0.4812, 0.7262, 0.9415], ["O", 0.0022, 0.3828, 0.8698], ["O", 0.3611, 0.6764, 0.6676], ["Al", 0.1385, 0.9856, 0.7018], ["O", 0.1676, 0.2232, 0.7902], ["O", 0.2215, 0.7408, 0.9347], ["Al", 0.9495, 0.1431, 0.6424], ["O", 0.4686, 0.8902, 0.8168], ["O", 0.3385, 0.0629, 0.8317], ["O", 0.0502, 0.8637, 0.8833], ["O", 0.7249, 0.2183, 0.8962], ["O", 0.0584, 0.4691, 0.5938], ["O", 0.6074, 0.6323, 0.5699], ["Al", 0.0896, 0.761, 0.8405], ["Y", 0.4381, 0.8584, 0.6802], ["O", 0.3914, 0.9954, 0.6318], ["O", 0.2388, 0.0979, 0.7154], ["O", 0.6651, 0.1652, 0.5577], ["O", 0.5568, 0.0375, 0.4896], ["Al", 0.3206, 0.9095, 0.8326], ["Y", 0.7461, 0.9189, 0.6208], ["O", 0.6235, 0.8004, 0.6677], ["O", 0.3132, 0.6796, 0.5001], ["O", 0.7755, 0.3189, 0.64], ["O", 0.8055, 0.6875, 0.7367], ["Al", 0.3975, 0.5258, 0.6605], ["O", 0.4161, 0.9421, 0.9751], ["O", 0.1883, 0.507, 0.5252], ["O", 0.972, 0.7064, 0.8119], ["O", 0.8491, 0.8323, 0.9747], ["O", 0.0765, 0.6111, 0.4578], ["O", 0.7429, 0.5919, 0.9522], ["O", 0.1545, 0.3453, 0.7059], ["O", 0.8534, 0.9236, 0.8253], ["O", 0.4085, 0.7473, 0.7468], ["Al", 0.5002, 0.3427, 0.5532], ["O", 0.019, 0.1961, 0.948], ["Al", 0.2548, 0.7373, 0.5478], ["Al", 0.2891, 0.3835, 0.9338], ["O", 0.8748, 0.349, 0.5591], ["Y", 0.992, 0.5114, 0.8267], ["Al", 0.7103, 0.2036, 0.6698], ["O", 0.0543, 0.0108, 0.4982], ["O", 0.9891, 0.7036, 0.6104], ["O", 0.6632, 0.0236, 0.9608], ["O", 0.1825, 0.8632, 0.8146], ["O", 0.8469, 0.1478, 0.686], ["O", 0.9375, 0.5681, 0.5335], ["Al", 0.8471, 0.4472, 0.6592], ["Y", 0.8849, 0.0587, 0.5305], ["O", 0.4831, 0.2193, 0.8485], ["O", 0.0235, 0.0265, 0.6663], ["O", 0.3154, 0.8794, 0.8866], ["O", 0.5718, 0.446, 0.7584], ["Al", 0.1211, 0.6225, 0.9244], ["O", 0.3517, 0.41, 0.463], ["O", 0.847, 0.1279, 0.6009], ["O", 0.7912, 0.5262, 0.7987], ["Al", 0.2209, 0.2351, 0.7396], ["O", 0.9899, 0.6705, 0.9498], ["Y", 0.0748, 0.0606, 0.807], ["Al", 0.6126, 0.4269, 0.704], ["Al", 0.758, 0.2723, 0.5853], ["O", 0.1856, 0.0048, 0.9482], ["O", 0.6584, 0.746, 0.494], ["O", 0.9873, 0.4843, 0.7579], ["Al", 0.7262, 0.7948, 0.7087], ["O", 0.17, 0.6114, 0.7152], ["Al", 0.8944, 0.8946, 0.8785], ["Al", 0.6448, 0.5237, 0.6049], ["O", 0.2507, 0.2442, 0.9171], ["O", 0.7206, 0.4898, 0.5032], ["O", 0.9128, 0.3849, 0.4655], ["O", 0.8599, 0.9028, 0.4712], ["O", 0.373, 0.2736, 0.7409], ["Al", 0.7067, 0.0708, 0.9103], ["O", 0.5975, 0.9473, 0.5771], ["O", 0.6236, 0.102, 0.6416], ["O", 0.7791, 0.037, 0.751], ["Al", 0.4166, 0.5124, 0.8513], ["Y", 0.5641, 0.3173, 0.8952], ["Al", 0.6263, 1.0, 0.7556], ["Al", 0.1801, 0.3281, 0.649], ["Al", 0.7949, 0.0583, 0.8056], ["Al", 0.516, 0.7779, 0.7837], ["O", 0.7638, 0.4635, 0.7065], ["Al", 0.8978, 0.0144, 0.7116], ["O", 0.3835, 0.4449, 0.5563], ["O", 0.8242, 0.8965, 0.6861], ["O", 0.5551, 0.4991, 0.6554], ["O", 0.8019, 0.5391, 0.6169], ["O", 0.1933, 0.5011, 0.9487], ["O", 0.1117, 0.6268, 0.8692], ["O", 0.4508, 0.2059, 0.579], ["O", 0.1037, 0.1177, 0.872], ["Al", 0.1806, 0.882, 0.9146], ["Y", 0.1598, 0.709, 0.648], ["O", 0.362, 0.3831, 0.9824], ["Al", 0.0767, 0.6092, 0.5104], ["O", 0.8476, 0.0208, 0.9023], ["O", 0.2215, 0.8593, 0.6886], ["Y", 0.289, 0.249, 0.8456], ["O", 0.8927, 0.9026, 0.5735], ["O", 0.904, 0.1544, 0.8198], ["Al", 0.3173, 0.6486, 0.7217], ["Al", 0.6269, 0.1693, 0.5035], ["O", 0.3778, 0.4132, 0.8912], ["Al", 0.1473, 0.1176, 0.521], ["O", 0.7728, 0.18, 0.4869], ["O", 0.9809, 0.5015, 0.6747], ["O", 0.0367, 0.2668, 0.633], ["O", 0.6332, 0.0592, 0.8078], ["Y", 0.788, 0.7457, 0.8072], ["Al", 0.9413, 0.5699, 0.5898], ["Al", 0.6302, 0.6042, 0.5162], ["O", 0.0262, 0.9934, 0.7434], ["O", 0.5956, 0.2747, 0.6969], ["O", 0.4997, 0.5465, 0.4942], ["O", 0.4959, 0.1959, 0.9506], ["Al", 0.8578, 0.4422, 0.5136], ["O", 0.8618, 0.3684, 0.9733], ["O", 0.2394, 0.0776, 0.5662], ["Al", 0.3414, 0.5175, 0.5052], ["Al", 0.2294, 0.4801, 0.5799], ["Al", 0.833, 0.7055, 0.9373], ["O", 0.3861, 0.5052, 0.717], ["O", 0.2712, 0.4591, 0.639], ["O", 0.1532, 0.8697, 0.6031]]}, "definitions": "The barrier for holes is the channel's valence edge less the insulator's, and that for electrons is the insulator's conduction edge less the channel's. By our own rule, the glass's valence edge passes over one filled level for every 20 anions, which in oxides usually puts it 0.2 to 0.7 eV under the highest, and with nitrogen can put it further. Its conduction edge passes over up to as many empty levels that are spread over fewer than ten atoms.", "run_times": ["r²SCAN and HSE06 on the channel's crystal in our DFT code (8 atoms): 46 s on 16 vCPUs (Intel Xeon).", "melt, quench and vibrations of the glass with PET-MAD, 6 runs (115 atoms): 1,023 to 2,769 s each on 4 vCPUs (AMD EPYC, Intel Xeon).", "r²SCAN relaxation of the glass in our DFT code, 6 runs (115 atoms): 111 to 410 s each on 16 vCPUs (AMD EPYC, Intel Xeon).", "levels of the glass in our DFT code, once with HSE06 and twice with dielectric-dependent PBE0, 6 runs (115 atoms): 162 to 197 s each on 16 vCPUs (AMD EPYC).", "melt and quench of the insulator on the channel with PET-MAD, 10 runs (250 atoms): 612 to 1,715 s each on 16 vCPUs (AMD EPYC, Intel Xeon).", "r²SCAN relaxation of the stack in our DFT code, 10 runs (250 atoms): 239 to 473 s each on 16 vCPUs (AMD EPYC, Intel Xeon)."]}